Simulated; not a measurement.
{"formula": "Cu2GaAlTe4", "space_group": "I-42m", "property": "Seebeck coefficient against doping and temperature", "of": {"carriers": "electrons"}, "method": {"name": "Boltzmann equation at a constant relaxation time, on r²SCAN's bands with spin–orbit coupling and without rVV10", "program": "The DFT code and BoltzTraP2 26.3.1", "known_error": "In our tests on 18 doped crystals with gaps under 1 eV in r²SCAN, it missed 76 measured coefficients by 24 μV/K in the median, and nine in ten by under 100."}, "notes": ["BoltzTraP2 interpolated the bands from 177 k-points that symmetry leaves distinct, and misses further points near the edges by about 1 meV.", "The undoped values hang on the gap, and the coefficient above all on the assumption that electrons and holes have the same relaxation time. At 300 K they hold only for a perfect crystal, since a real one's defects can outnumber so few carriers.", "Each mass is that of one parabolic band with as many electrons and the same conductivity or Seebeck coefficient. Those are of the electrons alone, and count the undoped crystal's own among them.", "The values without an axis are for grains of all orientations side by side.", "While one sign of carrier conducts, the coefficient depends on how the relaxation time changes with energy, and not on its length. The second set of values has scattering in proportion to the density of states, which in doped crystals missed measurements by more, nearly always falling short, and sometimes had the wrong sign.", "Doping only moves the Fermi level in the static crystal's bands, which is crude at 10²¹ per cm³. Phonon drag and polarons are left out, and whether the crystal can be so doped or so heated isn't calculated.", "The remaining notes are on the crystal's structure and ground state.", "r²SCAN+rVV10 puts Cu's and Ag's filled d levels too high, so such a compound's gap is typically 0.6 to 1.1 eV too narrow, and can close.", "With spin–orbit coupling a gap in r²SCAN+rVV10 is usually too narrow, so it needn't be nearer the real one than the gap without."], "caution": "Some of these results are doubtful; see the notes after them.", "structure": {"cell": {"a": 5.981, "c": 12.055}, "sites": [["Cu", "4d", 0, 0.5, 0.25], ["Ga", "2a", 0, 0, 0], ["Al", "2b", 0, 0, 0.5], ["Te", "8i", 0.2496, 0.2496, 0.3683]], "relaxed_in": "r²SCAN+rVV10", "starting_structure": "a calculated one from the Alexandria database"}, "values": {"net_doping_per_cm3": [1e+18, 1e+19, 1e+20, 1e+21], "seebeck_coefficient_microvolt_per_K": {"300 K": [-360, -176, -59, null], "600 K": [-341, -268, -113, null], "900 K": [-144, -266, -162, -75]}, "seebeck_coefficient_with_scattering_by_density_of_states_microvolt_per_K": {"300 K": [-307, -126, -23, null], "600 K": [-331, -202, -51, null], "900 K": [-215, -222, -82, 22]}, "seebeck_coefficient_by_axis_microvolt_per_K": {"a": {"300 K": [-363, -178, -61, null], "600 K": [-352, -271, -117, null], "900 K": [-166, -277, -169, -84]}, "c": {"300 K": [-354, -172, -55, null], "600 K": [-312, -259, -102, null], "900 K": [-81, -233, -138, -19]}}, "conductivity_over_relaxation_time_1e18_per_ohm_m_s": {"300 K": [0.12, 1.2, 11, null], "600 K": [0.16, 1.1, 10, null], "900 K": [0.68, 1.2, 9.0, 50]}, "conductivity_over_relaxation_time_by_axis_1e18_per_ohm_m_s": {"a": {"300 K": [0.13, 1.3, 12, null], "600 K": [0.18, 1.3, 11, null], "900 K": [0.75, 1.4, 10, 66]}, "c": {"300 K": [0.1, 0.96, 8.0, null], "600 K": [0.13, 0.87, 7.3, null], "900 K": [0.54, 0.92, 6.2, 20]}}, "undoped_seebeck_coefficient_microvolt_per_K": {"300 K": -254, "600 K": -154, "900 K": -110}, "undoped_seebeck_coefficient_with_scattering_by_density_of_states_microvolt_per_K": {"300 K": -350, "600 K": -269, "900 K": -204}, "undoped_seebeck_coefficient_by_axis_microvolt_per_K": {"a": {"300 K": -269, "600 K": -177, "900 K": -134}, "c": {"300 K": -214, "600 K": -94, "900 K": -44}}, "undoped_conductivity_over_relaxation_time_1e18_per_ohm_m_s": {"300 K": 0.00078, "600 K": 0.098, "900 K": 0.65}, "undoped_conductivity_over_relaxation_time_by_axis_1e18_per_ohm_m_s": {"a": {"300 K": 0.00084, "600 K": 0.11, "900 K": 0.71}, "c": {"300 K": 0.00066, "600 K": 0.082, "900 K": 0.53}}, "undoped_carriers_of_each_sign_per_cm3": {"300 K": 4200000000000000.0, "600 K": 5.8e+17, "900 K": 4.3e+18}, "fermi_level_above_the_conduction_band_bottom_eV": {"300 K": [-0.04, 0.03, 0.19, null], "600 K": [-0.13, -0.02, 0.17, null], "900 K": [-0.15, -0.08, 0.13, 0.49]}, "conductivity_mass_in_electron_masses": {"300 K": [0.23, 0.23, 0.26, null], "600 K": [0.25, 0.25, 0.28, null], "900 K": [0.28, 0.28, 0.31, 0.56]}, "seebeck_mass_in_electron_masses": {"300 K": [0.35, 0.36, 0.43, null], "600 K": [0.39, 0.4, 0.45, null], "900 K": [0.44, 0.44, 0.49, 0.87]}, "highest_power_factor_over_relaxation_time_1e10_W_per_m_K2_s": {"300 K": 4.1, "600 K": 14, "900 K": 29}, "doping_at_that_power_factor_per_cm3": {"300 K": 4e+19, "600 K": 9e+20, "900 K": 1e+21}, "seebeck_coefficient_at_that_power_factor_microvolt_per_K": {"300 K": -100, "600 K": -53, "900 K": -75}, "with_a_coefficient_of_at_least_100_microvolt_per_K": {"highest_power_factor_over_relaxation_time_1e10_W_per_m_K2_s": {"600 K": 13, "900 K": 26}, "doping_at_that_power_factor_per_cm3": {"600 K": 9e+19, "900 K": 4e+20}, "seebeck_coefficient_at_that_power_factor_microvolt_per_K": {"600 K": -119, "900 K": -100}}, "gap_of_these_bands_eV": 0.38}, "ground_state": {"method": "r²SCAN+rVV10", "program": "dft", "energy_above_hull_meV_per_atom": 9, "magnetic_order": "none"}, "notes_on_the_results": {"notes": ["The undoped crystal's own electrons and holes change the coefficient by 10 μV/K or more up to 10¹⁸ per cm³ at 600 K and up to 10¹⁹ at 900 K, and the second set's often at heavier doping and lower temperature too. Those values hang on the gap, and on giving electrons and holes the same relaxation time. r²SCAN usually makes a gap too narrow. HSE06 gives these bands a gap of 0.88 eV.", "The bands have a gap of 0.38 eV, against a gap of 0.54 eV without spin–orbit coupling.", "Within 0.3 eV of their bottom, the conduction bands have minima at the zone-boundary point k = (0.5, 0.5, 0) (2 valleys) and at Γ (one valley, 0.10 eV higher). Here k is in the reciprocal axes of the conventional cell. Valleys with a barrier of under 15 meV between them count as one.", "A null Seebeck coefficient at one doping is where the Fermi level would lie over 0.5 eV beyond the gap, which wasn't calculated.", "The highest power factor is sought among the dopings of 10¹⁷ to 10²¹ per cm³ that give the coefficient the carriers' own sign, and leave the Fermi level within 0.5 eV of the gap. At 600 and 900 K it is still rising at one of those limits. At 600 and 900 K its coefficient is under 100 μV/K in size, so the carriers' own conduction of heat would leave a poor thermoelectric."]}, "run_times": {"this_property": ["r²SCAN single point, 2 runs (8 atoms): 8 s (75 k-points) and 12 s (200 k-points) on 4 vCPUs (AMD EPYC).", "r²SCAN single point with band energies, 2 runs (8 atoms, 147 k-points): 12 s (bands at 7 k-points) and 22 s (bands at 70 k-points) on 4 vCPUs (AMD EPYC).", "r²SCAN+SOC single point with band energies, 4 runs (8 atoms, 5×5×5 k-mesh): from 13 s (bands at 13 k-points) to 33 s (bands at 101 k-points) on 16 vCPUs (AMD EPYC), summing to 94 s.", "BoltzTraP2, band interpolation and Boltzmann transport (8 atoms, 14 bands, 177 irreducible k-points): 11 s on 4 vCPUs (AMD EPYC).", "BoltzTraP2, band interpolation and search for valleys (8 atoms, 14 bands, 177 irreducible k-points): 8 s on 4 vCPUs (AMD EPYC).", "Together these used 30 vCPU-minutes."]}}